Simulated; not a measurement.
{"formula": "KBa2Ni2F9", "space_group": "R3m", "property": "magnetic ordering temperature, exchange couplings and magnons", "method": {"name": "r²SCAN+U (U = 2.4 eV on Ni) fit to collinear orders' energies, with a classical Monte Carlo", "program": "The DFT code and UppASD 6.0.2", "known_error": "On oxides and fluorides with a U it was mostly too low, and came within a quarter of the measured ordering temperature for 7 of 9 in our first test but only 1 of 11 in a second, where it gave 0.1 to 2 times the measured one, and it was far too high for a ferromagnetic iodide."}, "notes": ["The couplings are from the energies of collinear orders, with the relaxed crystal held. 14 runs were made, in cells of up to 28 atoms. The k-meshes have 24 to 64 points.", "The Curie–Weiss temperature is much rougher than an ordering temperature, and can have the wrong sign where couplings compete.", "A coupling's neighbours are the number of such pairs that an atom of its first site has, on average.", "With the same couplings, quantum spins S would have mean-field and Curie–Weiss temperatures (S + 1)/S times as large as these classical ones.", "With a U the couplings and magnons may still be too strong. Classical spins order too low, which can hide that in the temperature.", "An element's sites are numbered as they come in the structure.", "The remaining notes are on the crystal's structure and ground state.", "In our tests on five chlorides and bromides, the gap in r²SCAN with a U was up to 1.5 eV too narrow. We have tested no fluoride, whose gap may be several eV too narrow.", "r²SCAN+U can choose the wrong magnetic order, or give one to a crystal that really has none."], "caution": "Some of these results are doubtful; see the notes after them.", "structure": {"cell": {"a": 5.754, "c": 20.759}, "sites": [["K", "3a", 0, 0, 0], ["Ba", "3a", 0, 0, 0.2134], ["Ba", "3a", 0, 0, 0.4195], ["Ni", "3a", 0, 0, 0.6058], ["Ni", "3a", 0, 0, 0.8211], ["F", "9b", 0.1624, 0.8376, 0.3183], ["F", "9b", 0.1635, 0.8365, 0.5441], ["F", "9b", 0.1696, 0.8304, 0.7737]], "relaxed_in": "r²SCAN+U (U = 2.4 eV on Ni)", "starting_structure": "a calculated one from the Alexandria database"}, "values": {"curie_temperature_K": 36, "mean_field_temperature_K": 102, "curie_weiss_temperature_K": -108, "model_keeps_the_order": true, "magnon_bandwidth_meV": 26, "mean_spins_with_what_they_induce_μB": {"Ni1": 2.0, "Ni2": 2.0}, "chief_couplings": [{"pair": "Ni1–Ni2", "distance_Å": 4.13, "neighbours": 3, "spins": "opposed", "J_meV": -9.0}, {"pair": "Ni1–Ni1", "distance_Å": 5.75, "neighbours": 6, "spins": "parallel", "J_meV": -0.1}, {"pair": "Ni2–Ni2", "distance_Å": 5.75, "neighbours": 6, "spins": "parallel", "J_meV": -0.17}]}, "ground_state": {"method": "r²SCAN+U", "program": "dft", "energy_above_hull_meV_per_atom": 9, "magnetic_order": "ferrimagnetic"}, "notes_on_the_results": {"notes": ["They are fitted to E = −Σ J e·e over pairs of unit vectors, so a positive J favours parallel spins. There are 7 couplings, out to 7.7 Å, which take in those of longer bonds. Of the couplings, 4 are too small to tell from none, and taken as none. The fit has no separate term for one bond within that reach, at 7.68 Å, so its coupling is either missing or taken in by others. The fit misses the energies by 0.00 meV per spin, where those energies span 27 meV per spin.", "All of one atom's couplings add up to: Ni1 +26.5, Ni2 +26.1 meV. In such a sum each counts as positive where it favours this order. In the model, parallel spins lie 27 meV per spin above this order, with the structure held.", "In the model this order is stable against every small turn, so no spiral, canting or other order lies lower.", "In one direction its order has next to no stiffness, since its layers or chains are hardly coupled or since couplings cancel, and a lone layer or chain of such spins never quite orders. So the Monte Carlo's figure is only an estimate: the temperature at which the order spreads across the finite sample that was simulated, or across one of its layers. Whether and where the real crystal orders would depend on its anisotropy and on quantum fluctuations, which are left out.", "The magnons are from linear spin-wave theory without anisotropy, and long waves travel at 9.2 km/s in the fastest direction. The long waves' speed in the slowest direction couldn't be settled.", "The remaining notes are on the crystal's structure and ground state.", "Its opposed Ni moments are equal, as in an antiferromagnet, and it counts as ferrimagnetic only because no symmetry relates their sites."]}, "run_times": {"this_property": ["r²SCAN+U single point, 5 runs (spin-polarised): from 30 s (14 atoms, 4×4×4 k-mesh) to 52 s (28 atoms, 32 k-points) on 4 vCPUs (Intel Xeon), summing to 3.5 min.", "r²SCAN+U single point, 9 runs (28 atoms, spin-polarised): from 16 s (24 k-points) to 32 s (30 k-points) on 16 vCPUs (Intel Xeon), summing to 3.5 min.", "UppASD, classical Heisenberg Monte Carlo temperature scan with the model's ground state and spin waves (2 spins and 9 couplings per cell, supercells of some thousands of spins): 29 s on 16 vCPUs (AMD EPYC).", "Together these used 78 vCPU-minutes."]}}